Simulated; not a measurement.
{"formula": "Cr23C6", "space_group": "Fm-3m", "property": "magnetic order and moments", "units": {"net spin moment": "μB per formula unit", "spin moment of Cr": "μB"}, "notes": ["An atom's calculated moment is the spin within a sphere whose radius is about 0.4 of its shortest bond. That isn't what is measured: in an ionic crystal it leaves out part of the ion's spin, a tenth in one test. So no difference from a measured moment is worked out.", "The measured volume is a single paper's, mostly at room temperature, and other papers' can differ from it by 1 or 2%.", "A ground state's magnetic order is among collinear orders.", "A ground state's net spin moment is of the spins alone.", "A ground state's spin moment of Cr is of the spin within an atomic sphere.", "A hybrid's magnetic order is among a few collinear orders from r²SCAN's search.", "The starting structure is a measured one from the Crystallography Open Database, with 29 atoms in the primitive cell.", "Each ground state has the lowest of a few collinear magnetic orders, which needn't be the real crystal's.", "A method without structure_from relaxed the crystal itself. Its time sums all of its runs on this crystal, with any search of magnetic orders. A method with structure_from starts from that ground state, whose runs its time leaves out, and so does one with relaxed_again_from, which then relaxes the crystal by its own method. Runs on elements and free atoms, which many crystals share, are mostly left out too. Machines differ, so like runs' times can differ severalfold. K-points are counted before symmetry."], "calculated": {"the local density approximation": [{"method": "LDA", "program": "our DFT code", "values": {"magnetic order": "none", "net spin moment": 0.0, "spin moment of Cr": 0.0}, "volume_above_measured_percent": -8.3, "vCPU_hours": 1.4, "longest_run": "Our DFT code, LDA single point (29 atoms, 5×5×5 k-mesh, spin-polarised, light settings): 83 s on 4 vCPUs (AMD EPYC)"}], "GGAs": [{"method": "AM05", "program": "VASP 6.6.1", "values": {"magnetic order": "none", "net spin moment": 0.0, "spin moment of Cr": 0.0}, "volume_above_measured_percent": -6.3}, {"method": "BLYP", "program": "our DFT code", "values": {"magnetic order": "none", "net spin moment": 0.0, "spin moment of Cr": 0.0}, "volume_above_measured_percent": 0.4, "vCPU_hours": 5.5, "longest_run": "Our DFT code, BLYP single point, with its SCF unconverged (29 atoms, 5×5×5 k-mesh, spin-polarised, light settings): 3.5 min on 4 vCPUs (AMD EPYC)"}, {"method": "PBE", "program": "VASP 6.6.1", "values": {"magnetic order": "none", "net spin moment": 0.0, "spin moment of Cr": 0.0}, "volume_above_measured_percent": -2.9}, {"method": "PBE", "program": "our DFT code", "values": {"magnetic order": "none", "net spin moment": 0.0, "spin moment of Cr": 0.0}, "volume_above_measured_percent": -3.0, "vCPU_hours": 2.1, "longest_run": "Our DFT code, PBE single point (29 atoms, 5×5×5 k-mesh, spin-polarised, light settings): 1.9 min on 16 vCPUs (Intel Xeon)"}, {"method": "PBEsol", "program": "our DFT code", "values": {"magnetic order": "none", "net spin moment": 0.0, "spin moment of Cr": 0.0}, "volume_above_measured_percent": -6.0, "vCPU_hours": 2.1, "longest_run": "Our DFT code, PBEsol single point (29 atoms, 5×5×5 k-mesh, spin-polarised, light settings): 2.2 min on 16 vCPUs (AMD EPYC)"}, {"method": "PBEsol", "program": "VASP 6.6.1", "values": {"magnetic order": "none", "net spin moment": 0.0, "spin moment of Cr": 0.0}, "volume_above_measured_percent": -5.9}, {"method": "revPBE", "program": "our DFT code", "values": {"magnetic order": "none", "net spin moment": 0.0, "spin moment of Cr": 0.0}, "volume_above_measured_percent": -1.7, "vCPU_hours": 2.3, "longest_run": "Our DFT code, revPBE single point (29 atoms, 5×5×5 k-mesh, spin-polarised, light settings): 2.3 min on 16 vCPUs (AMD EPYC)"}, {"method": "RPBE", "program": "our DFT code", "values": {"magnetic order": "none", "net spin moment": 0.0, "spin moment of Cr": 0.0}, "volume_above_measured_percent": -1.2, "vCPU_hours": 7.0, "longest_run": "Our DFT code, RPBE relaxation (29 atoms, 5×5×5 k-mesh, spin-polarised, 9 steps): 4.2 min on 16 vCPUs (AMD EPYC)"}], "GGAs with dispersion forces": [{"method": "BEEF-vdW", "program": "VASP 6.6.1", "values": {"magnetic order": "none", "net spin moment": 0.0, "spin moment of Cr": 0.0}, "volume_above_measured_percent": -2.6}, {"method": "optB86b-vdW", "program": "VASP 6.6.1", "values": {"magnetic order": "none", "net spin moment": 0.0, "spin moment of Cr": 0.0}, "volume_above_measured_percent": -4.5}, {"method": "optB88-vdW", "program": "VASP 6.6.1", "values": {"magnetic order": "none", "net spin moment": 0.0, "spin moment of Cr": 0.0}, "volume_above_measured_percent": -3.2}, {"method": "PBE+D3", "program": "our DFT code", "values": {"magnetic order": "none", "net spin moment": 0.0, "spin moment of Cr": 0.0}, "volume_above_measured_percent": -5.3, "vCPU_hours": 2.4, "longest_run": "Our DFT code, PBE+D3 single point (58 atoms, 64 k-points, spin-polarised, light settings): 2.0 min on 16 vCPUs (AMD EPYC)"}, {"method": "rev-vdW-DF2", "program": "VASP 6.6.1", "values": {"magnetic order": "none", "net spin moment": 0.0, "spin moment of Cr": 0.0}, "volume_above_measured_percent": -4.3}, {"method": "revPBE+D3", "program": "our DFT code", "values": {"magnetic order": "none", "net spin moment": 0.0, "spin moment of Cr": 0.0}, "volume_above_measured_percent": -6.3, "vCPU_hours": 2.5, "longest_run": "Our DFT code, revPBE+D3 single point (58 atoms, 64 k-points, spin-polarised, light settings): 2.2 min on 16 vCPUs (AMD EPYC)"}, {"method": "rVV10", "program": "VASP 6.6.1", "values": {"magnetic order": "none", "net spin moment": 0.0, "spin moment of Cr": 0.0}, "volume_above_measured_percent": -1.4}, {"method": "vdW-DF-cx", "program": "VASP 6.6.1", "values": {"magnetic order": "none", "net spin moment": 0.0, "spin moment of Cr": 0.0}, "volume_above_measured_percent": -5.4}, {"method": "vdW-DF2", "program": "VASP 6.6.1", "values": {"magnetic order": "none", "net spin moment": 0.0, "spin moment of Cr": 0.0}, "volume_above_measured_percent": 2.3}, {"method": "vdW-DF3-opt2", "program": "VASP 6.6.1", "values": {"magnetic order": "none", "net spin moment": 0.0, "spin moment of Cr": 0.0}, "volume_above_measured_percent": -4.6}], "meta-GGAs": [{"method": "LAK", "program": "VASP 6.6.1", "qualified_as": {"magnetic order": "undecided"}, "caution": "Some of these results are doubtful; see the notes after them.", "values": {"magnetic order": "ferrimagnetic", "net spin moment": 6.85, "spin moment of Cr": 3.05}, "volume_above_measured_percent": 12.8, "notes_on_the_results": {"notes": ["The order that is lowest in the list has no final run to set against this one, so the pattern of the opposed spins is in doubt.", "By our own fit to the orders' energies, the couplings compete. So a non-collinear order, which this search leaves out, may be lower."]}}, {"method": "OFR2", "program": "VASP 6.6.1", "values": {"magnetic order": "none", "net spin moment": 0.0, "spin moment of Cr": 0.0}, "volume_above_measured_percent": -5.1}, {"method": "revTPSS", "program": "VASP 6.6.1", "values": {"magnetic order": "none", "net spin moment": 0.0, "spin moment of Cr": 0.0}, "volume_above_measured_percent": -5.2}, {"method": "r²SCAN", "program": "our DFT code", "qualified_as": {"magnetic order": "undecided"}, "notes": ["In our tests r²SCAN made most magnetic metals' net moments too large, a few by over half. A weak moment can be several times too large, and even a large one may not be real."], "values": {"magnetic order": "ferrimagnetic", "net spin moment": 1.7, "spin moment of Cr": 2.4}, "volume_above_measured_percent": 1.9, "vCPU_hours": 141, "longest_run": "Our DFT code, r²SCAN relaxation (29 atoms, 5×5×5 k-mesh, spin-polarised, 15 steps): 54 min on 16 vCPUs (AMD EPYC)"}, {"method": "r²SCAN", "program": "VASP 6.6.1", "qualified_as": {"magnetic order": "undecided"}, "notes": ["In our tests r²SCAN made most magnetic metals' net moments too large, a few by over half. A weak moment can be several times too large, and even a large one may not be real."], "values": {"magnetic order": "ferrimagnetic", "net spin moment": 1.7, "spin moment of Cr": 2.24}, "volume_above_measured_percent": 0.2}, {"method": "r²SCAN+D3", "program": "our DFT code", "qualified_as": {"magnetic order": "undecided"}, "notes": ["In our tests, without D3, r²SCAN made most magnetic metals' net moments too large, a few by over half. A weak moment can be several times too large, and even a large one may not be real."], "values": {"magnetic order": "ferrimagnetic", "net spin moment": 1.41, "spin moment of Cr": 2.09}, "volume_above_measured_percent": -2.0, "vCPU_hours": 125, "longest_run": "Our DFT code, r²SCAN+D3 single point (58 atoms, 64 k-points, spin-polarised, light settings): 20 min on 32 vCPUs (AMD EPYC)"}, {"method": "r²SCAN+D4", "program": "our DFT code", "qualified_as": {"magnetic order": "undecided"}, "notes": ["In our tests, without D4, r²SCAN made most magnetic metals' net moments too large, a few by over half. A weak moment can be several times too large, and even a large one may not be real."], "values": {"magnetic order": "ferrimagnetic", "net spin moment": 1.65, "spin moment of Cr": 2.21}, "volume_above_measured_percent": -0.6, "vCPU_hours": 97, "longest_run": "Our DFT code, r²SCAN+D4 single point, with its SCF unconverged (29 atoms, 5×5×5 k-mesh, spin-polarised, light settings): 20 min on 16 vCPUs (Intel Xeon)"}, {"method": "r²SCAN+rVV10", "program": "our DFT code", "qualified_as": {"magnetic order": "undecided"}, "notes": ["In our tests, without rVV10, r²SCAN made most magnetic metals' net moments too large, a few by over half. A weak moment can be several times too large, and even a large one may not be real."], "values": {"magnetic order": "ferrimagnetic", "net spin moment": 1.61, "spin moment of Cr": 2.17}, "volume_above_measured_percent": -0.8, "vCPU_hours": 123, "longest_run": "Our DFT code, r²SCAN+rVV10 single point (58 atoms, 64 k-points, spin-polarised, light settings): 27 min on 32 vCPUs (AMD EPYC)"}, {"method": "SCAN", "program": "VASP 6.6.1", "qualified_as": {"magnetic order": "undecided"}, "values": {"magnetic order": "ferrimagnetic", "net spin moment": 1.65, "spin moment of Cr": 2.06}, "volume_above_measured_percent": -1.6}], "hybrid functionals": [{"method": "B3LYP", "program": "our DFT code", "qualified_as": {"magnetic order": "undecided"}, "values": {"magnetic order": "ferrimagnetic", "net spin moment": 4.0, "spin moment of Cr": 3.49}, "volume_above_measured_percent": 16.6, "vCPU_hours": 467, "longest_run": "Our DFT code, B3LYP relaxation (29 atoms, 3×3×3 k-mesh, spin-polarised, 8 steps): 95 min on 32 vCPUs (AMD EPYC)"}, {"method": "HSE06", "program": "our DFT code", "qualified_as": {"magnetic order": "undecided"}, "values": {"magnetic order": "ferrimagnetic", "net spin moment": 4.09, "spin moment of Cr": 3.62}, "volume_above_measured_percent": 15.6, "vCPU_hours": 313, "longest_run": "Our DFT code, HSE06 relaxation (29 atoms, 3×3×3 k-mesh, spin-polarised, 7 steps): 3.0 h on 32 vCPUs (AMD EPYC)"}, {"method": "HSE06+D3", "program": "our DFT code", "qualified_as": {"magnetic order": "undecided"}, "values": {"magnetic order": "ferrimagnetic", "net spin moment": 4.07, "spin moment of Cr": 3.53}, "volume_above_measured_percent": 10.1, "vCPU_hours": 293, "longest_run": "Our DFT code, HSE06 single point with band energies (29 atoms, 60 k-points, bands at 12 k-points, spin-polarised): 99 min on 32 vCPUs (Intel Xeon)"}, {"method": "HSEsol", "program": "our DFT code", "qualified_as": {"magnetic order": "undecided"}, "values": {"magnetic order": "ferrimagnetic", "net spin moment": 4.07, "spin moment of Cr": 3.5}, "volume_above_measured_percent": 10.6, "vCPU_hours": 237, "longest_run": "Our DFT code, HSEsol relaxation (29 atoms, 3×3×3 k-mesh, spin-polarised, 7 steps): 71 min on 32 vCPUs (AMD EPYC)"}, {"method": "PBE0", "program": "our DFT code", "qualified_as": {"magnetic order": "undecided"}, "values": {"magnetic order": "ferrimagnetic", "net spin moment": 4.0, "spin moment of Cr": 3.61}, "volume_above_measured_percent": 15.2, "vCPU_hours": 554, "longest_run": "Our DFT code, PBE0 single point (29 atoms, 3×3×3 k-mesh, spin-polarised): 2.4 h on 32 vCPUs (AMD EPYC)"}, {"method": "r²SCAN0", "program": "our DFT code", "qualified_as": {"magnetic order": "undecided"}, "values": {"magnetic order": "ferrimagnetic", "net spin moment": 4.0, "spin moment of Cr": 3.8}, "volume_above_measured_percent": 18.7, "vCPU_hours": 763, "longest_run": "Our DFT code, r²SCAN0 relaxation (29 atoms, 3×3×3 k-mesh, spin-polarised, 13 steps): 2.1 h on 32 vCPUs (AMD EPYC)"}, {"method": "r²SCANh", "program": "our DFT code", "qualified_as": {"magnetic order": "undecided"}, "values": {"magnetic order": "ferrimagnetic", "net spin moment": 4.01, "spin moment of Cr": 3.46}, "volume_above_measured_percent": 13.0, "vCPU_hours": 404, "longest_run": "Our DFT code, r²SCANh relaxation (29 atoms, 3×3×3 k-mesh, spin-polarised, 7 steps): 58 min on 32 vCPUs (Intel Xeon)"}]}, "without_a_value": [{"methods": ["r²SCAN in ABINIT"], "why": "It gave no result. It was stopped before it finished."}, {"methods": ["PBE+U in our DFT code"], "why": "Our set-up doesn't run it: PBE+U's Hubbard U and elements' energies were fitted to oxides, and don't hold in an alloy."}, {"methods": ["MS2 in VASP"], "why": "It gave no result. The electrons did not reach self-consistency."}, {"methods": ["r²SCAN-L in VASP"], "why": "It gave no result. The electrons settled in another state when the bands were calculated."}], "notes_on_the_results": {"notes_on_several_methods": [{"methods": ["B3LYP", "HSE06", "HSE06+D3", "HSEsol", "PBE0", "r²SCAN0", "r²SCANh"], "note": "Its relaxed structure has space group P1."}]}}